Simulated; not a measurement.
{"formula": "C12H10Cd2N16", "space_group": "P-1", "property": "band gap under pressure", "method": {"name": "r²SCAN+rVV10, from cells of slightly less and more volume with the shape and atoms relaxed, at 0 K", "program": "dft", "known_error": "In our tests of r²SCAN on nine mostly stiff crystals without moments, the gap's dE/d ln V was on average 1.0 eV from the measured one and its dE/dP 7 meV per GPa, though a soft crystal's error per GPa can be many times that."}, "notes": ["Its molecules, chains or layers are only weakly bound to one another, so the modulus, and any slope per GPa, is rough.", "The remaining notes are on the crystal's structure and ground state.", "r²SCAN makes azides too stable beside N₂. So an azide can seem stable though the real one would release energy by giving off N₂.", "The gap in r²SCAN+rVV10 is typically 20 to 30% too narrow, by our tests."], "caution": "Some of these results are doubtful; see the notes after them.", "values": {"gap_slope_with_pressure_meV_per_GPa": 4.3, "gap_slope_with_log_volume_eV": -0.07, "least_direct_gap_slope_with_log_volume_eV": 0.32, "hydrostatic_bulk_modulus_GPa": 17.1}, "structure": {"cell": {"a": 6.53, "b": 7.646, "c": 9.653, "alpha": 81.24, "beta": 88.71, "gamma": 69.08}, "sites": [["Cd", "2i", 0.2088, 0.1064, 0.4472], ["C", "2i", 0.0922, 0.5451, 0.3385], ["C", "2i", 0.1777, 0.4583, 0.2157], ["C", "2i", 0.2027, 0.5697, 0.0932], ["C", "2i", 0.2709, 0.4854, 0.9744], ["C", "2i", 0.287, 0.1909, 0.1097], ["C", "2i", 0.3108, 0.2936, 0.9822], ["N", "2i", 0.0426, 0.449, 0.4467], ["N", "2i", 0.0565, 0.9908, 0.6419], ["N", "2i", 0.1277, 0.9646, 0.7599], ["N", "2i", 0.1936, 0.9437, 0.8732], ["N", "2i", 0.2233, 0.2707, 0.2239], ["N", "2i", 0.4576, 0.4335, 0.6572], ["N", "2i", 0.4699, 0.2936, 0.6207], ["N", "2i", 0.4785, 0.1479, 0.5842], ["H", "2i", 0.0657, 0.6945, 0.3362], ["H", "2i", 0.1658, 0.7202, 0.0902], ["H", "2i", 0.2914, 0.5677, 0.877], ["H", "2i", 0.3193, 0.0401, 0.1198], ["H", "2i", 0.359, 0.2225, 0.8916]], "relaxed_in": "r²SCAN+rVV10", "starting_structure": "a measured one from the Crystallography Open Database"}, "ground_state": {"method": "r²SCAN+rVV10", "program": "dft", "energy_above_hull_meV_per_atom": 335, "band_gap_eV": 1.75, "magnetic_order": "none"}, "notes_on_the_results": {"notes": ["With 2% less and more volume (steps of 0.02 in ln V), and the shape and atoms relaxed, the pressure changes by +0.37 and −0.32 GPa, which is a bulk modulus of 17.1 GPa. Each 1% of volume changes a by 0.30%, b by 0.38% and c by 0.27%, and the angles too.", "The r²SCAN+rVV10 gap changes by +1 meV when squeezed and by −2 meV when stretched, so dE/d ln V is −0.07 eV and dE/dP is 4.3 meV per GPa.", "The least direct gap changes by −6 meV when squeezed and by +7 meV when stretched, so its dE/d ln V is 0.32 eV and its dE/dP is −18.6 meV per GPa.", "A slope of under 1 eV in the volume is within the method's error, so even its sign is unsure.", "The remaining notes are on the crystal's structure and ground state.", "Its volume ends 6% smaller than in the measured structure from which it began. The calculation leaves out thermal and zero-point expansion."]}, "run_times": {"this_property": ["r²SCAN+rVV10 relaxation in a fixed cell, 11 runs (40 atoms, 96 k-points): from 20 s (1 step) to 79 s (10 steps) on 16 vCPUs (AMD EPYC), summing to 10 min.", "r²SCAN+rVV10 single point with band energies, 3 runs (40 atoms, 24 k-points, bands at 45 k-points): 11 to 13 s each on 16 vCPUs (AMD EPYC), summing to 36 s.", "Together these used 3.0 vCPU-hours."]}}